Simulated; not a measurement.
{"formula": "Rh5Zn6", "space_group": "Immm", "property": "relaxed structure and formation energy", "method": {"name": "r²SCAN", "program": "dft", "known_error": "On alloys and other crystals with few anions or none in our tests, it missed measured formation enthalpies by 0.05 eV per atom and volumes by 1.5% on average. Its competing phases and elements may have used any of our builds. Put on one zero, their energies agreed within 0.13 meV per atom in nine of ten, but about one magnetic run in fifty ended in another state."}, "notes": ["A learned potential took the relaxation's first steps, and DFT finished it. No distortion of lower symmetry was looked for, except any that an order of spins or orbitals brings, so the crystal may be unstable against one.", "The hull is built from a list of measured and predicted phases of these elements, in the same method. Most of those were relaxed by a learned potential and then loosely by DFT, which in a few left the potential's cell as it was.", "In our tests the cohesive energies of 22 transition metals missed by 0.4 eV per atom on average, and a compound carries its elements' errors in proportion.", "The states at the Fermi level are averaged over about 0.1 eV.", "A label such as Rh1 counts that element's sites, in the structure's order.", "The formation energy is relative to fcc Rh and hcp Zn.", "Our list of phases has no other structure of this formula, so none was compared."], "structure": {"cell": {"a": 4.193, "b": 5.917, "c": 12.497}, "sites": [["Rh", "2a", 0, 0, 0], ["Rh", "4i", 0, 0, 0.3287], ["Rh", "4j", 0.5, 0, 0.1634], ["Zn", "4h", 0, 0.2336, 0.5], ["Zn", "8l", 0, 0.2601, 0.1606]], "relaxed_in": "r²SCAN", "before_relaxation": {"source": "a calculated one from the Alexandria database", "space_group": "Immm", "cell": {"a": 4.25, "b": 5.978, "c": 12.673}, "sites": [["Rh", "2a", 0, 0, 0], ["Rh", "4i", 0, 0, 0.3273], ["Rh", "4j", 0.5, 0, 0.1621], ["Zn", "4h", 0, 0.2309, 0.5], ["Zn", "8l", 0, 0.2615, 0.1602]]}}, "values": {"formation_energy_eV_per_atom": -0.379, "energy_above_hull_meV_per_atom": 67, "cohesive_energy_eV_per_atom": 3.65, "band_gap_eV": 0.0, "states_at_fermi_level_per_eV_per_atom": 0.51, "unenhanced_sommerfeld_coefficient_mJ_per_K2_per_mol_of_atoms": 1.21, "density_g_per_cm3": 9.71, "volume_Å3_per_atom": 14.09, "magnetic_order": "none", "dimensions_of_bonding": 3, "is_polar": false, "nearest_neighbours_Å": {"Rh–Zn": 2.53}, "neighbours": {"Rh1": "8 Zn (4 at 2.53 and 4 at 2.62 Å) and 4 Rh at 2.93 Å [distorted cuboctahedron]", "Rh2": "8 Zn (4 at 2.54, 2 at 2.55 and 2 at 2.60 Å) and 4 Rh (2 at 2.94 and 2 at 2.96 Å) [distorted anticuboctahedron]", "Rh3": "8 Zn (2 at 2.58, 4 at 2.60 and 2 at 2.62 Å) and 6 Rh (2 at 2.93, 2 at 2.94 and 2 at 2.96 Å)", "Zn1": "6 Rh (2 at 2.55, 2 at 2.58 and 2 at 2.62 Å) and 5 Zn (1 at 2.76 and 4 at 2.90 Å)", "Zn2": "7 Rh at 2.53 to 2.62 Å and 3 Zn (1 at 2.84 and 2 at 2.90 Å)"}, "lowest_mixture_of_other_formulas": [{"formula": "Rh3Zn4", "space_group": "R-3", "share_of_atoms": 0.636, "formation_energy_eV_per_atom": -0.451, "structure_is_from": "Alexandria"}, {"formula": "RhZn", "space_group": "Pm-3m", "share_of_atoms": 0.364, "formation_energy_eV_per_atom": -0.436, "structure_is_from": "the Materials Project"}], "energy_above_that_mixture_meV_per_atom": 67}, "notes_on_the_results": {"notes": ["The relaxed crystal is itself among the listed phases, one from Alexandria.", "No lower state came from starting with parallel or opposed spins."]}, "run_times": {"relaxation_and_ground_state": ["The learned potential PET-MAD, first guess at the structure, which DFT may not use (11 atoms): 19 s on 4 vCPUs (AMD EPYC).", "r²SCAN single point, 11 runs (11 atoms): from 14 s (192 k-points, light settings) to 40 s (192 k-points, spin-polarised, light settings) on 4 vCPUs (Intel Xeon), summing to 5.1 min.", "r²SCAN relaxation (11 atoms, 243 k-points, 5 steps): 7 s on 16 vCPUs (AMD EPYC).", "r²SCAN single point with band energies (11 atoms, 320 k-points, bands at 249 k-points): 8 s on 16 vCPUs (AMD EPYC).", "Together these used 26 vCPU-minutes."]}}